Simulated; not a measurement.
{"formula": "Rh3Ir2Pt", "space_group": "P4/mmm", "property": "orbital make-up of the electronic states", "method": {"name": "r²SCAN, with Löwdin's projections of the states", "program": "our DFT code", "known_error": "In our tests on 61 crystals, our DFT code and VASP agreed within 0.05 eV on a centre and 1 point on a share nine times in ten, but another choice of orbitals often changes a share by 10 to 60% of itself, and typically moves a centre by 0.1 eV, or by 0.3 for an early metal's d and 0.7 for a metal's p."}, "notes": ["Our DFT code projects the states on free atoms' orbitals, made orthogonal by Löwdin's method, and our own script averages over energy, so counts and shares are approximate.", "A shell's centre is the mean energy of the middle 80% of its filled states, over all its element's atoms, and its marks are the means around their 10% and 90% points. Its count includes its share of the bonds, so a formally empty shell has one too.", "Energies are from the Fermi level, and states are counted down to −12 eV. A shell may have gaps between its marks, so its centre is a mean and needn't be a level. Weight in a distant band can pull a mark far out, and the centre too.", "Densities of states are of both spins, and are converged to about 5%, except beside narrow peaks and in dips. Those at the Fermi level are averaged over about 0.1 eV, so beside a steep edge they take in its tail.", "The rest of the states lies in shells that aren't named, such as most elements' outer s, or in no orbital, as between the atoms. Most metals' empty p shells aren't projected on, so their neighbours' counts and shares take in part of that weight.", "These states are calculated without spin–orbit coupling, which would split Ir 5d and Pt 5d."], "values": {"filled_shells": {"Rh 4d": {"electrons_per_atom": 8.2, "centre_eV": -3.25, "lower_mark_eV": -6.1, "upper_mark_eV": -0.8}, "Ir 5d": {"electrons_per_atom": 7.8, "centre_eV": -3.84, "lower_mark_eV": -6.4, "upper_mark_eV": -0.9}, "Pt 5d": {"electrons_per_atom": 8.8, "centre_eV": -3.72, "lower_mark_eV": -6.1, "upper_mark_eV": -1.0}}, "states_at_the_fermi_level_per_eV_per_atom": 1.12, "mean_states_per_eV_per_atom_in_ranges_from_the_fermi_level": {"−1.5 to 0 eV": 1.08, "−0.3 to 0 eV": 1.05, "0 to 0.3 eV": 1.3, "0 to 1.5 eV": 1.0}, "shares_at_the_fermi_level_percent": {"Rh 4d": 52, "Ir 5d": 31, "Pt 5d": 12, "the rest": 4}, "states_at_the_fermi_level_per_eV_per_atom_of_its_element": {"Rh 4d": 1.18, "Ir 5d": 1.04, "Pt 5d": 0.83}}, "structure": {"cell": {"a": 2.709, "c": 11.555}, "sites": [["Rh", "1a", 0, 0, 0], ["Rh", "2g", 0, 0, 0.3265], ["Ir", "2h", 0.5, 0.5, 0.1665], ["Pt", "1d", 0.5, 0.5, 0.5]], "relaxed_in": "r²SCAN", "starting_structure": "a calculated one from the Alexandria database"}, "ground_state": {"method": "r²SCAN", "program": "our DFT code", "energy_above_hull_meV_per_atom": 8, "magnetic_order": "none"}, "notes_on_the_results": {"notes": ["Within 1.5 eV of the Fermi level the density of states, per eV and atom and averaged over about 0.1 eV, is highest (1.67) at +0.35 eV. Within 1.5 eV of the Fermi level it is lowest (0.29) at the upper end of that range."]}, "run_times": {"this_property": ["Our DFT code, r²SCAN single point with density of states (6 atoms, 507 k-points, 3,456-point k-mesh for the density of states): 23 s on 4 vCPUs (AMD EPYC)."]}}